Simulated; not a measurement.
{"formula": "CsAlP2Se3S4", "space_group": "C2", "property": "effective masses", "method": {"name": "r²SCAN+rVV10 without spin–orbit coupling or phonons, as the bare bands' conductivity masses, averaged over each edge's carriers at 300 K", "program": "The DFT code and BoltzTraP2 26.3.1", "known_error": "In our tests against HSE06 with spin–orbit coupling, r²SCAN's mean masses were 8% off for the electrons of 12 semiconductors and 13% off for the holes of nine, which were mostly too light."}, "notes": ["A carrier's mass is the harmonic mean over directions.", "The distance to the next band is the least at one k-point, among the states within 0.1 eV of the edge.", "The remaining notes are on the crystal's structure and ground state.", "The gap in r²SCAN+rVV10 is typically 20 to 30% too narrow, by our tests."], "values": {"electron_mass_mₑ": 0.82, "electron_masses_by_direction_mₑ": {"at 8° from [101]": 0.33, "along b": 2.8, "at 22° from [10−1]": 3.7}, "electron_density_of_states_mass_mₑ": 1.6, "effective_density_of_conduction_states_at_300_K_per_cm3": 5.1e+19, "conduction_bottom_at": "Γ", "distance_to_the_next_conduction_band_eV": 0.38, "hole_mass_mₑ": 1.1, "hole_masses_by_direction_mₑ": {"at 2° from [101]": 0.5, "along b": 1.6, "at 16° from [10−1]": 6.4}, "hole_density_of_states_mass_mₑ": 2.1, "effective_density_of_valence_states_at_300_K_per_cm3": 7.5e+19, "valence_top_at": "Γ", "distance_to_the_next_valence_band_eV": 0.12}, "structure": {"cell": {"a": 8.893, "b": 9.675, "c": 6.899, "beta": 96.87}, "sites": [["Cs", "2a", 0, 0, 0], ["Al", "2b", 0, 0.6119, 0.5], ["P", "4c", 0.204, 0.2665, 0.5765], ["Se", "2b", 0, 0.1231, 0.5], ["Se", "4c", 0.1542, 0.6384, 0.2132], ["S", "4c", 0.143, 0.4416, 0.7065], ["S", "4c", 0.1774, 0.7833, 0.6554]], "relaxed_in": "r²SCAN+rVV10", "starting_structure": "a calculated one from the Open Quantum Materials Database"}, "ground_state": {"method": "r²SCAN+rVV10", "program": "dft", "energy_above_hull_meV_per_atom": 2, "magnetic_order": "none"}, "run_times": {"this_property": ["r²SCAN+rVV10 single point with band energies, 6 runs (11 atoms, 36 k-points): from 9 s (bands at 56 k-points) to 36 s (bands at 320 k-points) on 16 vCPUs (Intel Xeon), summing to 2.5 min.", "BoltzTraP2, band interpolation and Boltzmann transport (11 atoms, 5 bands, 773 irreducible k-points): 31 s on 4 vCPUs (AMD EPYC).", "Together these used 43 vCPU-minutes."]}}